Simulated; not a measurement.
{"material": "amorphous Zr₆₆Al₂₁Ta₁₃ oxide", "family": "amorphous high-κ oxides", "design": {"base": "Zr", "second": "Ta", "second_percent": 13, "third": "Al", "third_percent": 21, "fourth": null, "fourth_percent": 0, "nitrogen": 0}, "nominal_atomic_percent": {"Al": 7.09, "O": 66.22, "Ta": 4.39, "Zr": 22.3}, "method": "One cell of this glass, which learned potentials quenched from the melt and DFT then relaxed. One cell's values scatter about the glass's. Springs kept the hot anions from pairing. So fast a quench leaves more disorder than a real glass has, and the composition may really crystallise or unmix. VASP then calculated the cells in r²SCAN+rVV10 at one k-point, without spin. A cell counts as relaxed if no force is over 0.15 eV/Å. A learned potential proposes how the ions follow a strain or a field, and directions in which it slides are pinned. That can leave one cell's modulus a fifth too high. The moduli are Voigt's averages, an upper bound. Neighbours are counted within 1.32 times the cation's usual distance to its three nearest anions, and their means are over the cations. The mean bond length averages each kind of bond's median. The formation energy is from the elements' crystals and molecules, whose runs had their own cutoff and k-meshes, with no correction. The electrons' responses are plain r²SCAN's. The spectrum is of independent electrons on a finer mesh, with the empty bands raised by HSE06's shift. Tauc's line is fitted where α is 30,000 to 200,000 per cm, and no gap is given where it ends well below the cells' lowest transitions. The index is at 633 nm, from ε∞ in a finite field, with that spectrum's dispersion.", "check_against_measurements": {"summary": "Against measurements on dense films and bulk glasses of oxides and oxynitrides, this method's mean error, and its root-mean-square error in a change, were: density 1% low and 5% (45 cases); Young's modulus 18% low and 21% (29 cases); index 1% high and 3% (34 cases); dielectric constant κ 3% low and 37% (76 cases); Tauc gap 13% low and 23% (31 cases, and 1 with no value). Over amorphous materials of all sorts, they were 1% high and 2% for 50 bond lengths, and 1% high and 13% for 53 coordination numbers. No formation energy or thermal conductivity was compared.", "properties": {"density": {"bar": "met", "least_change_taken_as_resolved": "12%"}, "Young's modulus": {"bar": "missed, with an error in a change of 21% (23% among films), against a bar of 11% and 64% for predicting no change", "least_change_taken_as_resolved": "26%"}, "refractive index": {"bar": "missed, with an error in a change of 4.1% among films, against a bar of 3.5% and 19% for predicting no change", "least_change_taken_as_resolved": "7%"}, "dielectric constant κ": {"bar": "missed, with an error in a change of 37% (45% among films), against a bar of 15% and 90% for predicting no change", "least_change_taken_as_resolved": "57%"}, "Tauc gap": {"bar": "missed, with an error in a change of 23%, against a bar of 9% and 39% for predicting no change", "least_change_taken_as_resolved": "26%"}, "mean bond length": {"bar": "missed, with an error in a change of 2.7% among films, against a bar of 2% and 22% for predicting no change", "least_change_taken_as_resolved": "4%"}, "mean coordination number": {"bar": "missed, with an error in a change of 13% (15% among films), against a bar of 10% and 69% for predicting no change", "least_change_taken_as_resolved": "17%"}}}, "known_limit": "In the comparison with measurements, five of nine films with much La or Zr had a calculated κ of 1.6 to 1.8 times the measured one, though two of LaLuO₃ had a third too little. So a rise in κ that comes from adding either may not be real.", "atoms_in_the_cell": {"Al": 7, "O": 67, "Ta": 5, "Zr": 22}, "density_g_per_cm3": 5.619, "youngs_modulus_gpa": 154.847, "mean_coordination": 6.088, "mean_bond_length_angstrom": 2.058, "formation_energy_ev_per_atom": -3.5, "bulk_modulus_gpa": 137.015, "shear_modulus_gpa": 59.028, "failures": [], "structure_from_the_learned_potential": {"cubic_cell_side_angstrom": 10.738, "positions_angstrom": {"Al": [[9.797, 0.413, 0.478], [7.654, 0.788, 9.038], [1.613, 10.242, 8.453], [10.373, 3.089, 5.88], [10.633, 8.025, 10.43], [2.275, 8.473, 1.576], [7.523, 7.741, 6.67]], "O": [[9.112, 3.671, 7.036], [9.141, 7.003, 9.863], [2.494, 1.01, 8.921], [0.527, 8.173, 1.371], [5.419, 5.677, 10.002], [1.04, 8.768, 9.218], [6.128, 7.402, 2.895], [4.685, 4.119, 1.095], [1.894, 8.664, 3.288], [5.509, 10.045, 2.092], [4.603, 1.134, 0.412], [9.672, 2.139, 1.369], [9.524, 1.477, 5.509], [4.571, 10.098, 9.046], [6.952, 10.395, 10.226], [7.328, 5.273, 1.915], [9.467, 9.455, 10.595], [3.743, 7.649, 1.055], [5.754, 6.991, 6.81], [6.702, 5.399, 4.629], [4.843, 2.479, 3.403], [7.166, 8.007, 4.941], [1.739, 3.063, 10.298], [7.893, 0.268, 2.103], [9.15, 5.071, 4.614], [10.467, 10.612, 2.233], [10.663, 6.11, 7.91], [10.023, 4.801, 1.738], [1.359, 7.501, 6.22], [6.706, 4.609, 8.022], [1.906, 4.896, 1.997], [0.643, 4.777, 5.667], [3.671, 2.224, 6.446], [6.345, 1.907, 8.816], [6.919, 2.487, 0.692], [8.887, 10.084, 4.311], [1.1, 6.493, 10.209], [10.3, 3.974, 9.541], [0.408, 9.785, 4.936], [2.704, 9.59, 7.208], [8.724, 8.232, 2.541], [2.494, 2.314, 2.082], [2.486, 3.963, 4.287], [4.346, 3.452, 8.752], [9.256, 8.488, 6.513], [0.934, 2.717, 7.088], [8.325, 6.184, 6.883], [10.473, 6.985, 3.867], [8.184, 0.114, 7.472], [7.937, 4.358, 10.329], [4.257, 5.646, 3.111], [0.675, 0.625, 10.465], [3.808, 7.444, 8.476], [6.198, 7.979, 0.309], [0.191, 0.159, 7.605], [6.32, 0.385, 4.177], [4.281, 5.103, 5.997], [7.813, 2.76, 3.044], [3.398, 0.3, 4.57], [2.802, 9.978, 0.814], [9.181, 1.356, 9.683], [6.916, 8.623, 8.098], [2.594, 5.223, 7.95], [4.202, 8.388, 5.347], [10.628, 2.926, 3.976], [5.211, 0.145, 6.694], [6.25, 2.618, 5.805]], "Ta": [[10.536, 8.933, 3.204], [3.553, 3.79, 2.657], [4.966, 1.307, 5.142], [9.563, 10.424, 6.333], [8.399, 3.615, 1.38]], "Zr": [[6.074, 1.294, 2.079], [7.725, 8.566, 9.949], [4.432, 1.412, 8.226], [0.841, 4.733, 0.246], [10.255, 6.568, 6.002], [4.696, 5.607, 8.044], [8.9, 5.214, 8.692], [5.133, 6.639, 4.737], [2.552, 3.946, 6.351], [0.314, 2.13, 8.989], [0.511, 4.748, 3.563], [7.105, 9.352, 3.29], [4.812, 9.582, 0.261], [5.95, 3.638, 9.994], [2.521, 1.261, 0.432], [8.106, 6.357, 3.396], [5.25, 6.292, 1.297], [2.432, 9.416, 5.154], [9.28, 1.294, 3.383], [4.807, 8.887, 7.395], [1.749, 7.09, 8.168], [7.363, 4.188, 6.105]]}}, "structure_relaxed_by_dft": {"cubic_cell_side_angstrom": 10.723, "positions_angstrom": {"Al": [[9.781, 0.419, 0.481], [7.636, 0.787, 9.024], [1.607, 10.239, 8.442], [10.365, 3.08, 5.874], [10.618, 8.021, 10.418], [2.269, 8.45, 1.576], [7.517, 7.731, 6.664]], "O": [[9.113, 3.66, 7.044], [9.134, 6.997, 9.855], [2.482, 1.022, 8.905], [0.518, 8.161, 1.376], [5.391, 5.664, 9.988], [1.035, 8.764, 9.205], [6.126, 7.392, 2.893], [4.696, 4.097, 1.096], [1.888, 8.644, 3.287], [5.496, 10.025, 2.079], [4.593, 1.142, 0.408], [9.667, 2.142, 1.368], [9.505, 1.48, 5.502], [4.555, 10.087, 9.035], [6.933, 10.384, 10.216], [7.319, 5.264, 1.925], [9.456, 9.45, 10.585], [3.738, 7.634, 1.046], [5.759, 6.985, 6.793], [6.692, 5.387, 4.622], [4.828, 2.465, 3.391], [7.177, 7.991, 4.932], [1.733, 3.061, 10.289], [7.892, 0.262, 2.084], [9.139, 5.053, 4.618], [10.463, 10.604, 2.227], [10.651, 6.084, 7.909], [10.013, 4.79, 1.74], [1.362, 7.492, 6.229], [6.699, 4.601, 8.01], [1.91, 4.91, 1.995], [0.643, 4.766, 5.673], [3.671, 2.216, 6.417], [6.329, 1.903, 8.799], [6.932, 2.468, 0.679], [8.892, 10.06, 4.293], [1.106, 6.502, 10.202], [10.274, 3.972, 9.552], [0.411, 9.775, 4.937], [2.706, 9.616, 7.194], [8.713, 8.222, 2.523], [2.462, 2.328, 2.078], [2.481, 3.962, 4.281], [4.328, 3.44, 8.725], [9.244, 8.474, 6.517], [0.941, 2.698, 7.071], [8.313, 6.175, 6.872], [10.448, 6.977, 3.872], [8.16, 0.116, 7.459], [7.905, 4.369, 10.322], [4.252, 5.637, 3.101], [0.671, 0.629, 10.442], [3.805, 7.44, 8.46], [6.195, 7.955, 0.315], [0.178, 0.16, 7.599], [6.325, 0.383, 4.155], [4.27, 5.1, 5.988], [7.8, 2.752, 3.043], [3.399, 0.305, 4.538], [2.793, 9.957, 0.817], [9.159, 1.36, 9.669], [6.904, 8.616, 8.087], [2.596, 5.209, 7.953], [4.194, 8.372, 5.341], [10.616, 2.921, 3.978], [5.213, 0.14, 6.675], [6.245, 2.61, 5.799]], "Ta": [[10.517, 8.924, 3.2], [3.544, 3.789, 2.65], [4.962, 1.31, 5.118], [9.546, 10.41, 6.322], [8.383, 3.615, 1.374]], "Zr": [[6.074, 1.287, 2.066], [7.718, 8.559, 9.941], [4.418, 1.403, 8.201], [0.846, 4.729, 0.25], [10.25, 6.562, 6.012], [4.7, 5.602, 8.034], [8.876, 5.199, 8.684], [5.118, 6.625, 4.735], [2.55, 3.937, 6.345], [0.307, 2.136, 8.975], [0.511, 4.751, 3.564], [7.089, 9.334, 3.269], [4.794, 9.552, 0.254], [5.925, 3.617, 9.98], [2.514, 1.262, 0.436], [8.1, 6.358, 3.407], [5.26, 6.277, 1.295], [2.433, 9.415, 5.147], [9.281, 1.302, 3.374], [4.805, 8.881, 7.38], [1.751, 7.07, 8.181], [7.363, 4.175, 6.088]]}}, "run_times": ["melt and quench on the learned potential PET-MAD-S 1.6 (with VASP's single points, to correct its pressure), 6 runs (98 to 104 atoms): 5,876 to 8,435 s each on 4 vCPUs (AMD EPYC).", "r²SCAN+rVV10 relaxation in VASP, 6 runs (98 to 104 atoms): 246 to 1,014 s each on 16 vCPUs (AMD EPYC, Intel Xeon).", "r²SCAN response to a field in VASP, 4 runs (101 to 104 atoms): 754 to 1,542 s each on 16 vCPUs (AMD EPYC, Intel Xeon).", "r²SCAN+rVV10 force constants in VASP, 4 runs (101 to 104 atoms): 505 to 676 s each on 16 vCPUs (AMD EPYC, Intel Xeon).", "r²SCAN+rVV10 elastic constants in VASP, 6 runs (98 to 104 atoms): 793 to 1,121 s each on 16 vCPUs (AMD EPYC).", "HSE06 levels in VASP, 4 runs (101 to 104 atoms): 171 to 269 s each on 16 vCPUs (AMD EPYC, Intel Xeon).", "r²SCAN optical spectrum in VASP, 4 runs (101 to 104 atoms): 671 to 885 s each on 16 vCPUs (AMD EPYC, Intel Xeon)."]}